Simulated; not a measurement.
{"formula": "MnF2", "space_group": "P4_2/nmc", "property": "magnetocrystalline anisotropy and orbital moments", "method": {"name": "r²SCAN with spin–orbit coupling, in the projected form, by second variation", "program": "dft", "known_error": "On insulators with first-row d³ or high-spin d⁵ ions in our tests, it missed the measured anisotropy by up to 0.35 meV per magnetic atom. On eight of those in the DFT code, second variation missed by up to 0.13 meV, which was half of that crystal's measured value, and gave the wrong sign for one with a tiny anisotropy. r²SCAN has no unique form for spins that can tilt. On 60 random magnets with small cells, in the DFT code but with older PAW data and coarser k-meshes, the spin–orbit part in its multicollinear form, which we trust less, differed from the projected form's by a median of 21%, and had the other sign for 6. In the projected form, second variation came within 10% of self-consistent runs for 56 of the 58 of those that had both."}, "notes": ["Spin–orbit coupling is added to the collinear state by second variation. In r²SCAN the spin moments within atomic spheres are Mn ±4.29 μB. This calculation leaves out the U, so its moments and gap differ from the ground state's. Without spin–orbit coupling, and on a rough k-mesh, the gap is about 3.4 eV.", "The anisotropy is for 0 K, and includes the dipolar energy.", "The remaining notes are on the crystal's structure and ground state.", "In our tests on five chlorides and bromides, the gap in r²SCAN with a U was up to 1.5 eV too narrow. We have tested no fluoride, whose gap may be several eV too narrow.", "r²SCAN+U can choose the wrong magnetic order, or give one to a crystal that really has none."], "caution": "Some of these results are doubtful; see the notes after them.", "structure": {"origin_choice": 2, "cell": {"a": 3.662, "c": 5.238}, "sites": [["Mn", "2a", 0.75, 0.25, 0.75], ["F", "4d", 0.25, 0.25, 0.0369]], "relaxed_in": "r²SCAN+U (U = 1.7 eV on Mn)", "starting_structure": "a calculated one from the Open Quantum Materials Database"}, "values": {"anisotropy_constant_MJ_per_m3": 0.18, "anisotropy_energy_meV_per_magnetic_atom": 0.039, "easy_axis": "c", "direction_is_clear_of_the_known_error": false}, "ground_state": {"method": "r²SCAN+U", "program": "dft", "energy_above_hull_meV_per_atom": 25, "magnetic_order": "antiferromagnetic"}, "notes_on_the_results": {"notes": ["In the calculated order, spins are opposed in all of the Mn–Mn pairs at 3.66 Å and in half at 3.68 Å. The real crystal's pattern can be another.", "The easy axis comes out as c. Spins at right angles to it, along a, cost 0.0390 meV per magnetic atom more, so K = 0.178 MJ/m³. K is less than semilocal functionals usually miss by in an insulator, so which direction is easier isn't settled.", "In meV per magnetic atom, the energy along a less that along c is made of −0.002 from spin–orbit coupling in second variation and +0.041 from the dipolar fields between the atoms (without a sample's shape). Half the change in each element's spin–orbit energy is Mn −0.004, F +0.002. That splits what two elements cause together equally between them, and would add up to the first part if second order were exact.", "Orbital moments projected on orthogonalised (Löwdin) atomic orbitals are all under 0.002 μB.", "The dipolar part is summed over the spin density of the run without spin–orbit coupling. It leaves out each atom's field on itself, taking an atom to be all the points that lie nearest to it. With touching spheres as the atoms, it would be +0.043 meV per magnetic atom, in place of +0.041.", "In its projected form, r²SCAN sees the spin density only along the direction that is being tested, so a tilt of the spins away from that direction has no exchange field.", "The finest k-mesh has 600 points, with a smearing of 0.05 eV. The directions are compared by their free energies at that smearing. The PAW data and the cutoff, of 627 eV, are the defaults of the DFT code.", "The remaining notes are on the crystal's structure and ground state.", "The crystal lies 25 meV per atom above another structure of this formula, a measured one (COD 9007535) in space group P4_2/mnm."]}, "run_times": {"this_property": ["r²SCAN single point (12 atoms, 75 k-points, spin-polarised): 8 s on 4 vCPUs (Intel Xeon).", "NumPy and SciPy, dipolar sum over the spin density: 6 s on 4 vCPUs (Intel Xeon).", "r²SCAN single point with force-theorem magnetic anisotropy, continued from the converged state (12 atoms, 75 k-points, 600-point k-mesh for the non-self-consistent bands, spin-polarised): 97 s on 4 vCPUs (Intel Xeon).", "Together these used 7.4 vCPU-minutes."]}}